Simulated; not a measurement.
{"formula": "Rb2Pt(CN)4", "space_group": "Imma", "property": "point defect", "of": {"defect": "Rb vacancy", "site": ["Rb", "4a", 0, 0, 0]}, "method": {"name": "r²SCAN supercell at one k-point, searched from several starting structures in PBEsol, corrected for its size, and set against HSE06's band edges", "program": "VASP 6.6.1, with our DFT code for the band edges and the permittivity, and pydefect 0.10.1 for the correction"}, "notes": ["The band edges are HSE06's, by our DFT code, 3.5 eV apart. Aligned by the mean electrostatic potential, HSE06's valence-band top lies 0.56 eV below r²SCAN's, and its conduction-band bottom 0.33 eV above r²SCAN's, whose gap is 2.60 eV with the supercell's settings. These values leave out spin–orbit coupling, which narrows the ground state's gap by 0.19 eV. Unless it is said below, a deep level stays put while those edges move, so its depth changes by that edge's shift.", "The remaining notes are on the crystal's structure and ground state.", "The gap in r²SCAN is typically 20 to 30% too narrow, by our tests.", "With spin–orbit coupling a gap in r²SCAN is usually too narrow, so it needn't be nearer the real one than the gap without."], "caution": "Some of these results are doubtful; see the notes after them.", "structure": {"cell": {"a": 7.435, "b": 11.167, "c": 11.184}, "sites": [["Rb", "4a", 0, 0, 0], ["Rb", "4e", 0, 0.25, 0.7221], ["Pt", "4c", 0.25, 0.25, 0.25], ["C", "8g", 0.25, 0.0727, 0.25], ["C", "8i", 0.2373, 0.25, 0.0733], ["N", "8g", 0.25, 0.5315, 0.25], ["N", "8i", 0.2206, 0.25, 0.9699]], "relaxed_in": "r²SCAN", "starting_structure": "a measured one from the Crystallography Open Database"}, "values": {"stable_charges": null, "transition_levels": null, "formation_energy_with_fermi_level_at_valence_band_top_eV": null, "formation_energy_with_fermi_level_in_mid_gap_eV": null}, "ground_state": {"method": "r²SCAN", "program": "our DFT code", "energy_above_hull_meV_per_atom": 0, "magnetic_order": "none"}, "notes_on_the_results": {"notes": ["Charges from +1 to −1 were calculated, in a supercell of 66 atoms whose images lie 11.2 Å apart. There, at one mean-value k-point, away from Γ, VASP relaxed eight defect structures with PBEsol, and then, with r²SCAN, the best at each charge that the defect held. A relaxation stops, often at its first step in the second functional, once it is predicted to gain under 4 meV more in the first or 8 meV in the second, and that gain is counted. One that runs out of steps may have up to 50 meV left. The size correction (after Kumagai and Oba) uses a static permittivity of 4.6 to 5.6 by axis. Of two sites it is on the one that is lowest at a charge of −1, by 0.35 eV in PBEsol. Its other charges were started only there, and on another site its levels may differ.", "The defect's levels aren't settled, since at a charge of 0 a run didn't finish or didn't settle.", "The study goes on without counting those runs of the defect, so none of the numbers below is settled. As the Fermi level rises through the gap, the defect's charge goes from 0 to −1. (0/−1) lies 0.98 eV above the valence-band top and 2.50 eV below the conduction-band bottom: its hole traps itself on a pair of Pt that were 3.63 Å apart. That comes from the closed shell's own orbital, counted from the band edge, which avoids the self-interaction that spreads such a carrier. This level moves with that edge, so HSE06's shift is no part of its depth.", "At a charge of −1, its 8 nearest N (at first 3.26 to 3.38 Å away) move about 0.15 Å outwards, and its 8 nearest C (at first 3.40 to 3.45 Å away) move about 0.05 Å outwards. At a charge of 0 the defect has the trapped hole. It is shared by two Pt, which close from 3.63 to 2.98 Å and hold 42% of its orbital each.", "Formation energy, not settled: 2.54 eV with the Fermi level in mid-gap (3.30 eV at the valence-band top and 0.80 eV at the conduction-band bottom), with a chemical potential, counted from the element at 0 K, of −1.32 eV for Rb, in equilibrium with elemental C, elemental Pt and solid Rb₂CN₂ from the Materials Project. By these energies the crystal can't form from N₂ at 1000 K and 1 bar (−1.03 eV for N), so the growth that needs the least of that gas is taken, whether or not it is the best.", "At a charge of 0 the defect can capture an electron from the conduction-band bottom, which frees 2.50 eV. Its luminescence isn't settled, since its levels aren't, so these numbers are only for information. The atoms then move, by 8.0 amu^½ Å in mass-weighted distance, and give 0.59 eV to phonons, so the emission peaks at 1.91 eV. Of that relaxation, 0.28 eV is the correction for the cell's size, mostly for the ions' polarisation beyond it. The motion and its forces are only those within the cell. By the forces that set off that motion, the phonons' mean energy is 45 meV, and so the Huang–Rhys factor is 13. That makes the band 0.38 eV wide at half its height in the cold, and 0.46 eV at 300 K. The two states' parabolas cross 1.5 eV up, which is the classical barrier to capture without light. Any error in HSE06's gap passes into these energies.", "These further numbers aren't settled. A state at a charge of +1 isn't counted, since this method can't put a further, loosely held hole on the same footing as the trapped first one. If it is counted, then by r²SCAN's own states, at +1 and −1, without the trapped one, (+1/−1) lies 0.34 eV above the valence-band top."], "on_the_method": {"known_error": "This sort of defect wasn't checked systematically, but donors' levels deeper than 0.1 eV were 0.4 eV from measured ones on average, and anion vacancies' 0.6 eV; formation energies were 0.5 eV off for Schottky and Frenkel pairs, nearly all in halides, and a like calculation of neutral oxygen vacancies was 0.8 eV off."}}, "run_times": {"this_property": ["Our DFT code, HSE06 single point with band energies (22 atoms, 3×3×3 k-mesh, bands at 1 k-point): 1.8 min on 16 vCPUs (AMD EPYC).", "Our DFT code, r²SCAN single point with band energies (22 atoms, 45 k-points, bands at 4 k-points): 14 s on 4 vCPUs (AMD EPYC).", "Our DFT code, r²SCAN DFPT Γ-point phonons, permittivity and Born charges with their ground state (22 atoms, 32 k-points, further k-points of its own for the field's response): 7 s on one H100 GPU.", "pydefect, finite-size charge corrections, 10 runs: 2 to 4 s each on 4 vCPUs (AMD EPYC), summing to 25 s.", "Its runs, timed or not, include those on the perfect crystal, and any on an element, but not those behind its hull of competing phases."]}}